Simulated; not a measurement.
{"formula": "Al2SnO4F2", "space_group": "Pnma", "property": "electric field gradients and quadrupole couplings", "method": {"name": "r²SCAN", "program": "dft", "known_error": "In our tests on 74 crystals, 83 quadrupole couplings of various elements lay typically 10% from the measured ones, and within 25% four times in five, though small ones can be far off."}, "notes": ["The gradients are for atoms at rest. Vzz is the tensor's principal value of largest size. A coupling is the size of eQVzz/h, for the isotope's tabulated quadrupole moment Q (Stone, IAEA, INDC(NDS)-0833, 2021). A site's number counts its element's sites in the structure's order.", "Spin–orbit coupling is left out, which can move the gradients at and beside Sn. In our tests it moved some heavy elements' by next to nothing, and Bi's in Bi₂Se₃ by over half.", "The remaining notes are on the crystal's structure and ground state.", "The gap in r²SCAN is typically 20 to 30% too narrow, by our tests."], "caution": "Some of these results are doubtful; see the notes after them.", "structure": {"cell": {"a": 9.38, "b": 8.683, "c": 4.948}, "sites": [["Al", "8d", 0.1293, 0.0812, 0.0737], ["Sn", "4c", 0.4385, 0.25, 0.9156], ["O", "4c", 0.0401, 0.25, 0.2464], ["O", "4c", 0.2309, 0.25, 0.9363], ["O", "8d", 0.0089, 0.5708, 0.2042], ["F", "8d", 0.2464, 0.5492, 0.8643]], "relaxed_in": "r²SCAN", "starting_structure": "a calculated one from the Open Quantum Materials Database"}, "values": {"sites": {"Al": {"Vzz_1e21_V_per_m2": -1.84, "asymmetry": 0.19, "Vzz_axis": "towards a neighbouring O", "isotope": "27Al", "quadrupole_coupling_size_MHz": 6.54, "highest_NQR_line_MHz": 1.95}, "Sn": {"Vzz_1e21_V_per_m2": -6.21, "asymmetry": 0.17}, "O1": {"Vzz_1e21_V_per_m2": 9.31, "asymmetry": 0.78, "isotope": "17O", "quadrupole_coupling_size_MHz": 5.76, "highest_NQR_line_MHz": 1.58}, "O2": {"Vzz_1e21_V_per_m2": 8.39, "asymmetry": 0.75, "isotope": "17O", "quadrupole_coupling_size_MHz": 5.19, "highest_NQR_line_MHz": 1.43}, "O3": {"Vzz_1e21_V_per_m2": 8.03, "asymmetry": 0.83, "isotope": "17O", "quadrupole_coupling_size_MHz": 4.97, "highest_NQR_line_MHz": 1.35}, "F": {"Vzz_1e21_V_per_m2": 10.9, "asymmetry": 0.11}}}, "ground_state": {"method": "r²SCAN", "program": "dft", "energy_above_hull_meV_per_atom": 72, "magnetic_order": "none"}, "notes_on_the_results": {"notes": ["By Löwdin's projections, Al's p orbital along the axis of Vzz holds 0.41 electrons, and the two across it 0.38 each on average. These counts move charge from anions to cations, so they compare only between sites with like neighbours, and to about 0.03 electron. In our tests an imbalance of under 0.2 electron followed the gradient poorly.", "Where the asymmetry is near 1, Vzz's sign and axis say little."]}, "run_times": {"this_property": ["r²SCAN single point with electric field gradients (36 atoms, 108 k-points): 9 s on 16 vCPUs (AMD EPYC).", "r²SCAN single point (36 atoms, 108 k-points): 18 s on 16 vCPUs (AMD EPYC).", "Together these used 7.2 vCPU-minutes."]}}